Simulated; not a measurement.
{"material": "amorphous Ta₀.₇Ca₀.₃O₁.₄₉N₀.₃₇ on GaN", "family": "amorphous insulators on GaN and silicon carbide", "design": {"channel": "GaN", "host": "Ta", "guest": "Ca", "share": 0.3, "nitrogen": 0.2}, "what": "one cell of amorphous Ta₀.₇Ca₀.₃O₁.₄₉N₀.₃₇", "formula": "Ca11Ta25N13O54", "method": "Quenched from the melt with the learned potential PET-MAD, which also gave the vibrations, and relaxed with its cell in r²SCAN (our DFT code). The gap with vibrations is from one snapshot, so its difference from the gap at rest is noisy. A gap is at Γ. It passes over one filled level for every 20 anions, and up to as many empty ones that are spread over fewer than ten atoms. The optical permittivity is from r²SCAN in VASP.", "check_against_measurements": {"summary": "Barriers for holes were compared with 18 photoemission values from three groups, mostly of simple oxides on GaN. A change of insulator within one group's values was 0.63 eV off, against 1.03 eV for predicting no change, but among the metal oxides alone it was hardly better than predicting no change. Barriers for electrons failed the same check (1.6 eV off, no better than no change), and oxynitrides, the interface's own dipole and the other properties are unchecked.", "properties": {"barrier for holes": {"bar": "missed, with an error in a change of 0.63 eV, where 0.5 was allowed and predicting no change gives 1.03", "least_change_taken_as_resolved": "0.65 eV"}}, "failed": {"barrier for electrons": "an error in a change of 1.63 eV, against a bar of 0.50 and 1.60 for predicting no change"}}, "known_limit": "Against 12 measured cases on GaN and SiC, ten of this method's conduction edges were within about 0.8 eV, as often high as low. MgO's was about 3 eV too low, and that of an oxide of Al and Ti 1.5 eV too high. So a change in the barrier for electrons between insulators was no better than predicting none.", "caveats": ["By our own rule, a cell is partly crystallised if its cations' strongest Bragg peak is over half a perfect crystal's. Glassy ones have 0.15 to 0.4 of it, and some lie between.", "The hybrid's gaps of these glasses can miss those of real films by about 2 eV either way. Silica's is 9.9 eV against a measured 8.9 (Afanas'ev and Stesmans, 2000), and MgO's barriers on GaN are 2.3 eV for holes and 0.1 for electrons, against a measured 1.2 and 2.8 (Supardan and colleagues, 2019)."], "quench_ps": 14.7, "partly_crystallised": false, "density_g_cm3": 6.471, "optical_permittivity_zz": 4.364, "gap_ev": {"r2scan": 3.357, "hse06": 4.223, "dielectric_dependent_pbe0": 4.81, "dielectric_dependent_pbe0_with_vibrations": 4.367}, "cations": {"Ca": {"anions_around": 6.182, "median_bond_angstrom": 2.408}, "Ta": {"anions_around": 5.28, "median_bond_angstrom": 1.979}}, "largest_force_left_ev_angstrom": 0.045, "structure_from_learned_potential": {"lattice_angstrom": [[11.59, 0.0, 0.0], [0.0, 11.59, 0.0], [0.0, 0.0, 11.59]], "sites_fractional": [["O", 0.1691, 0.1777, 0.565], ["Ca", 0.4108, 0.8551, 0.6696], ["Ta", 0.1357, 0.891, 0.5537], ["O", 0.2435, 0.7473, 0.6339], ["Ca", 0.1598, 0.1275, 0.1116], ["O", 0.9459, 0.585, 0.3464], ["O", 0.2969, 0.6008, 0.8329], ["Ca", 0.3489, 0.7694, 0.9783], ["O", 0.4967, 0.0841, 0.0376], ["O", 0.4592, 0.8398, 0.4745], ["Ta", 0.195, 0.7984, 0.2495], ["O", 0.5681, 0.2647, 0.6112], ["O", 0.0198, 0.9462, 0.9612], ["O", 0.7576, 0.3841, 0.4052], ["Ta", 0.3264, 0.5151, 0.2188], ["Ta", 0.0066, 0.3758, 0.0016], ["O", 0.3069, 0.9987, 0.0312], ["N", 0.4303, 0.0944, 0.4454], ["Ta", 0.3337, 0.1462, 0.5763], ["N", 0.3408, 0.8581, 0.2674], ["O", 0.0679, 0.3635, 0.4191], ["Ta", 0.6292, 0.4523, 0.3424], ["O", 0.706, 0.3936, 0.1872], ["O", 0.9124, 0.4821, 0.5928], ["N", 0.7274, 0.2451, 0.9574], ["O", 0.5396, 0.4243, 0.0003], ["O", 0.9932, 0.113, 0.7776], ["O", 0.1643, 0.4159, 0.7503], ["O", 0.1478, 0.7928, 0.4185], ["O", 0.5237, 0.6365, 0.9013], ["Ta", 0.0499, 0.2055, 0.4576], ["Ta", 0.4364, 0.4021, 0.5959], ["Ta", 0.665, 0.0938, 0.9984], ["N", 0.7968, 0.0269, 0.9122], ["O", 0.6942, 0.9289, 0.0748], ["O", 0.2251, 0.6215, 0.2887], ["O", 0.7848, 0.5089, 0.9821], ["Ta", 0.007, 0.508, 0.469], ["O", 0.2053, 0.8539, 0.8594], ["Ta", 0.1971, 0.5958, 0.6978], ["O", 0.4565, 0.5583, 0.3027], ["O", 0.3256, 0.1223, 0.2291], ["O", 0.7267, 0.535, 0.7206], ["O", 0.113, 0.9445, 0.2275], ["O", 0.9388, 0.3814, 0.146], ["Ta", 0.413, 0.5057, 0.9216], ["Ca", 0.5475, 0.733, 0.254], ["O", 0.8166, 0.0618, 0.3504], ["Ta", 0.413, 0.9748, 0.1648], ["Ta", 0.1142, 0.9786, 0.8249], ["Ca", 0.0718, 0.7211, 0.9436], ["O", 0.4332, 0.0724, 0.6975], ["Ta", 0.8803, 0.1768, 0.8772], ["Ta", 0.9833, 0.0067, 0.3105], ["N", 0.0457, 0.9056, 0.6914], ["Ta", 0.8662, 0.9064, 0.0207], ["O", 0.7625, 0.1746, 0.7203], ["O", 0.5466, 0.0212, 0.2634], ["Ta", 0.2331, 0.2897, 0.824], ["Ta", 0.3992, 0.2332, 0.3337], ["N", 0.0307, 0.0008, 0.4694], ["N", 0.6391, 0.0071, 0.5737], ["O", 0.6645, 0.8714, 0.3458], ["N", 0.8817, 0.9187, 0.1889], ["Ta", 0.728, 0.9813, 0.2371], ["Ca", 0.3225, 0.6739, 0.4639], ["O", 0.0277, 0.5305, 0.98], ["O", 0.8763, 0.7542, 0.9853], ["Ca", 0.8352, 0.2579, 0.2642], ["O", 0.5678, 0.1063, 0.8492], ["Ta", 0.4018, 0.0502, 0.8905], ["Ca", 0.7584, 0.364, 0.6012], ["O", 0.33, 0.5227, 0.5899], ["Ca", 0.8995, 0.5362, 0.7993], ["Ta", 0.5458, 0.9659, 0.4397], ["Ta", 0.6084, 0.1273, 0.6823], ["O", 0.5357, 0.3109, 0.3027], ["O", 0.5548, 0.4649, 0.4955], ["N", 0.2392, 0.1104, 0.8355], ["O", 0.1516, 0.3007, 0.9807], ["Ca", 0.8577, 0.5657, 0.1765], ["O", 0.682, 0.5934, 0.2849], ["N", 0.0276, 0.1617, 0.2907], ["Ta", 0.6914, 0.3913, 0.027], ["N", 0.4859, 0.4632, 0.7499], ["N", 0.3513, 0.2967, 0.4787], ["O", 0.0612, 0.6408, 0.7624], ["O", 0.1833, 0.7545, 0.0955], ["Ca", 0.885, 0.0373, 0.62], ["O", 0.7158, 0.1327, 0.157], ["O", 0.9114, 0.2148, 0.529], ["O", 0.528, 0.7028, 0.6501], ["O", 0.4341, 0.9034, 0.8565], ["O", 0.1305, 0.5826, 0.5367], ["O", 0.9656, 0.1836, 0.0123], ["O", 0.4846, 0.8457, 0.101], ["Ta", 0.5815, 0.5958, 0.7506], ["O", 0.353, 0.3472, 0.9085], ["O", 0.3054, 0.3561, 0.2431], ["O", 0.2667, 0.9803, 0.5771], ["O", 0.9229, 0.3462, 0.8586], ["O", 0.3458, 0.2775, 0.6933], ["N", 0.3496, 0.5606, 0.0652]]}, "structure_after_r2scan": {"lattice_angstrom": [[11.909, 0.199, 0.088], [0.199, 11.238, 0.319], [0.088, 0.319, 11.538]], "sites_fractional": [["O", 0.1819, 0.1947, 0.551], ["Ca", 0.4121, 0.8347, 0.686], ["Ta", 0.1506, 0.8949, 0.5579], ["O", 0.2452, 0.7515, 0.6257], ["Ca", 0.1818, 0.1527, 0.1343], ["O", 0.9661, 0.6163, 0.3198], ["O", 0.2868, 0.5854, 0.8253], ["Ca", 0.3412, 0.764, 0.9942], ["O", 0.4954, 0.0812, 0.0417], ["O", 0.4674, 0.825, 0.4901], ["Ta", 0.1858, 0.7987, 0.2498], ["O", 0.5762, 0.2677, 0.614], ["O", 0.0097, 0.925, 0.9543], ["O", 0.7511, 0.3738, 0.3899], ["Ta", 0.3264, 0.5112, 0.2176], ["Ta", 0.9901, 0.3699, 0.9882], ["O", 0.3069, 0.0111, 0.0363], ["N", 0.4395, 0.0905, 0.4535], ["Ta", 0.3395, 0.1546, 0.5799], ["N", 0.3326, 0.8434, 0.2652], ["O", 0.0739, 0.3772, 0.396], ["Ta", 0.626, 0.4573, 0.3341], ["O", 0.7037, 0.4164, 0.1675], ["O", 0.9189, 0.4943, 0.5572], ["N", 0.71, 0.2432, 0.9621], ["O", 0.5066, 0.3966, 0.0286], ["O", 0.9866, 0.1135, 0.7883], ["O", 0.1508, 0.4162, 0.7373], ["O", 0.1402, 0.801, 0.419], ["O", 0.4981, 0.6222, 0.9195], ["Ta", 0.0561, 0.2136, 0.453], ["Ta", 0.4511, 0.4083, 0.6037], ["Ta", 0.6599, 0.0861, 0.0111], ["N", 0.7925, 0.0204, 0.9283], ["O", 0.7025, 0.9125, 0.1025], ["O", 0.2267, 0.6147, 0.2954], ["O", 0.7061, 0.5261, 0.9261], ["Ta", 0.0234, 0.5266, 0.4436], ["O", 0.2047, 0.8488, 0.8646], ["Ta", 0.1925, 0.5871, 0.6903], ["O", 0.4646, 0.5592, 0.2741], ["O", 0.3393, 0.1167, 0.2415], ["O", 0.7314, 0.52, 0.6974], ["O", 0.1197, 0.9608, 0.2216], ["O", 0.93, 0.398, 0.133], ["Ta", 0.3993, 0.4962, 0.9234], ["Ca", 0.5579, 0.7468, 0.2552], ["O", 0.8284, 0.0659, 0.357], ["Ta", 0.4106, 0.9694, 0.1698], ["Ta", 0.1123, 0.9781, 0.8269], ["Ca", 0.0702, 0.71, 0.9417], ["O", 0.438, 0.0815, 0.7067], ["Ta", 0.8642, 0.1737, 0.8764], ["Ta", 0.993, 0.0184, 0.312], ["N", 0.0552, 0.9139, 0.6897], ["Ta", 0.8697, 0.8953, 0.039], ["O", 0.7641, 0.1682, 0.7221], ["O", 0.5434, 0.9858, 0.2723], ["Ta", 0.229, 0.2857, 0.8212], ["Ta", 0.4125, 0.2346, 0.3361], ["N", 0.0465, 0.0203, 0.4688], ["N", 0.6405, 0.0005, 0.5839], ["O", 0.6839, 0.8684, 0.3751], ["N", 0.8934, 0.9228, 0.201], ["Ta", 0.74, 0.976, 0.2559], ["Ca", 0.3244, 0.6814, 0.4553], ["O", 0.001, 0.5273, 0.94], ["O", 0.8776, 0.7342, 0.0262], ["Ca", 0.8309, 0.2608, 0.2445], ["O", 0.5748, 0.0843, 0.855], ["Ta", 0.4049, 0.0529, 0.8929], ["Ca", 0.7692, 0.362, 0.5852], ["O", 0.3436, 0.5329, 0.5941], ["Ca", 0.9109, 0.5327, 0.7555], ["Ta", 0.5509, 0.9556, 0.4535], ["Ta", 0.6122, 0.1209, 0.6886], ["O", 0.5434, 0.3099, 0.2929], ["O", 0.5559, 0.4748, 0.4861], ["N", 0.2373, 0.1093, 0.8262], ["O", 0.1387, 0.3009, 0.9719], ["Ca", 0.8517, 0.5835, 0.1746], ["O", 0.6869, 0.6033, 0.2876], ["N", 0.0264, 0.1784, 0.2841], ["Ta", 0.6588, 0.3956, 0.017], ["N", 0.4982, 0.4578, 0.7593], ["N", 0.3731, 0.3049, 0.4786], ["O", 0.0622, 0.6531, 0.7457], ["O", 0.1673, 0.7544, 0.0995], ["Ca", 0.8961, 0.0426, 0.62], ["O", 0.7019, 0.1272, 0.1712], ["O", 0.9264, 0.2288, 0.5359], ["O", 0.5657, 0.7178, 0.7054], ["O", 0.425, 0.9005, 0.8666], ["O", 0.1426, 0.5801, 0.5277], ["O", 0.9438, 0.1903, 0.0148], ["O", 0.4813, 0.8411, 0.0982], ["Ta", 0.6071, 0.5783, 0.7804], ["O", 0.348, 0.3243, 0.9084], ["O", 0.3045, 0.3469, 0.2453], ["O", 0.2748, 0.9852, 0.583], ["O", 0.8977, 0.3484, 0.851], ["O", 0.3441, 0.2902, 0.6909], ["N", 0.317, 0.5495, 0.0594]]}, "run_times": ["r²SCAN and HSE06 on the channel's crystal in our DFT code (4 atoms): 11 s on 16 vCPUs (Intel Xeon).", "melt, quench and vibrations of the glass with PET-MAD, 6 runs (103 atoms): 727 to 2,045 s each on 4 vCPUs (AMD EPYC, Intel Xeon).", "r²SCAN relaxation of the glass in our DFT code, 6 runs (103 atoms): 327 to 917 s each on 16 vCPUs (Intel Xeon).", "levels of the glass in our DFT code, once with HSE06 and twice with dielectric-dependent PBE0, 6 runs (103 atoms): 311 to 1,018 s each on 16 vCPUs (Intel Xeon).", "melt and quench of the insulator on the channel with PET-MAD, 10 runs (282 atoms): 662 to 3,129 s each on 16 vCPUs (AMD EPYC, Intel Xeon).", "r²SCAN relaxation of the stack in our DFT code, 10 runs (372 atoms): 605 to 873 s each on 16 vCPUs (Intel Xeon)."]}